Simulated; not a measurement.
{"formula": "SrCa4Rh2", "space_group": "Ima2", "property": "orbital make-up of the electronic states", "method": {"name": "r²SCAN, with Löwdin's projections of the states", "program": "our DFT code", "known_error": "In our tests on 61 crystals, our DFT code and VASP agreed within 0.05 eV on a centre and 1 point on a share nine times in ten, but another choice of orbitals often changes a share by 10 to 60% of itself, and typically moves a centre by 0.1 eV, or by 0.3 for an early metal's d and 0.7 for a metal's p."}, "notes": ["Our DFT code projects the states on free atoms' orbitals, made orthogonal by Löwdin's method, and our own script averages over energy, so counts and shares are approximate.", "A shell's centre is the mean energy of the middle 80% of its filled states, over all its element's atoms, and its marks are the means around their 10% and 90% points. Its count includes its share of the bonds, so a formally empty shell has one too.", "Energies are from the Fermi level, and states are counted down to −12 eV. A shell may have gaps between its marks, so its centre is a mean and needn't be a level. Weight in a distant band can pull a mark far out, and the centre too.", "Densities of states are of both spins, and are converged to about 5%, except beside narrow peaks and in dips. Those at the Fermi level are averaged over about 0.1 eV, so beside a steep edge they take in its tail.", "The rest of the states lies in shells that aren't named, such as most elements' outer s, or in no orbital, as between the atoms. Most metals' empty p shells aren't projected on, so their neighbours' counts and shares take in part of that weight.", "The empty d shells of Sr and Ca are projected on for the shares, and not for the counts.", "The d shells of Sr and Ca are wide enough to take in part of the neighbours' states, so their weight at the Fermi level can be too high."], "values": {"filled_shells": {"Rh 4d": {"electrons_per_atom": 9.1, "centre_eV": -1.66, "lower_mark_eV": -2.2, "upper_mark_eV": -1.2}}, "states_at_the_fermi_level_per_eV_per_atom": 0.55, "mean_states_per_eV_per_atom_in_ranges_from_the_fermi_level": {"−1.5 to 0 eV": 0.95, "−0.3 to 0 eV": 0.61, "0 to 0.3 eV": 0.52, "0 to 1.5 eV": 0.69}, "shares_at_the_fermi_level_percent": {"Ca 3d": 38, "Sr 4d": 16, "Rh 4d": 11, "the rest": 36}, "states_at_the_fermi_level_per_eV_per_atom_of_its_element": {"Sr 4d": 0.61, "Ca 3d": 0.36, "Rh 4d": 0.21}}, "structure": {"cell": {"a": 8.061, "b": 16.76, "c": 6.502}, "sites": [["Sr", "4b", 0.25, 0.1087, 0], ["Ca", "4b", 0.25, 0.5074, -0.0079], ["Ca", "4b", 0.25, 0.612, 0.5076], ["Ca", "8c", 0.0074, 0.6826, 0.9603], ["Rh", "4a", 0, 0, 0.2075], ["Rh", "4b", 0.25, 0.7423, 0.2227]], "relaxed_in": "r²SCAN", "starting_structure": "a calculated one from the Alexandria database"}, "ground_state": {"method": "r²SCAN", "program": "our DFT code", "energy_above_hull_meV_per_atom": 86, "magnetic_order": "none"}, "notes_on_the_results": {"notes": ["Within 1.5 eV of the Fermi level the density of states, per eV and atom and averaged over about 0.1 eV, is highest (4.11) at the lower end of that range. Within 1.5 eV of the Fermi level it is lowest (0.48) at −0.55 eV."]}, "run_times": {"this_property": ["Our DFT code, r²SCAN single point with density of states, 2 runs (14 atoms, 6×6×6 k-mesh, 11×11×11 k-mesh for the density of states): 2.1 to 5.7 min each on 16 vCPUs.", "Of these, the runs added for the analysis of the shells (methods run: r²SCAN) used 33 vCPU-minutes.", "Of these, the runs added for the analysis of the Fermi level (methods run: r²SCAN) used 91 vCPU-minutes.", "A calculation may also rest on runs that weren't added for it."]}}